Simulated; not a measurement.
{"property": "formation energy and charge levels of a defect in a 2D semiconductor or insulator", "host": "monolayer MoS₂ (2H) under 2% biaxial tension", "formula": "MoS2", "defect": "an adatom of S", "symbol": "S_ad", "series": ["Adatoms on monolayer MoS₂ under 2% biaxial tension, with what is put in changing", "S_ad in monolayer MoS₂, with the biaxial strain changing"], "method": "Plane-wave PAW DFT in our DFT code, on a free-standing monolayer that repeats only in its plane, with no symmetry and no vibrations. r²SCAN+rVV10 made 80 rough relaxations in a cell of 48 sites at one k-point, from different sites, remade bonds, random moves and net spins, and from the lowest neutral shapes among 120 relaxations in the learned potential PET-MAD and in another. r²SCAN+rVV10 relaxed the lowest few at each charge in the main cell of 108 sites at Γ, and HSE06, which has no dispersion here, relaxed the lowest few of those, and each charge's shape at the next. r²SCAN+rVV10 also tried HSE06's lowest. rev-vdW-DF2 relaxed only r²SCAN+rVV10's lowest, or failing that HSE06's. Each of these three functionals has its own lattice, which is strained and held. Forces were brought under 0.025 eV/Å. The charges from −2 to +2 were tried. The screened hybrid is a single point on HSE06's structure. It is r²SCAN with a share of exact exchange that follows the sheet's calculated screening, from 6% at short range to 100% at long range. Spin–orbit coupling is only in the values that name it, which are single points with any moment along the normal. Each listed charge's lowest state in the main cell was tested by our DFT code's search for lower electronic states. A charged cell is corrected to a lone defect by our own form of the dielectric-slab correction (after Komsa and others, Phys. Rev. X 4, 031044), with r²SCAN+rVV10's static polarisabilities and the far atoms' potentials.", "lab_check_and_known_error": "This kind missed its lab check for levels, sites and ionisation energies, and passed it for the type of doping. The levels were measured by tunnelling in Mo and W dichalcogenides on substrates, while these sheets are free, and are themselves uncertain by 0.1 to 0.35 eV. With spin–orbit shifts added, HSE06's one-electron levels missed 21 measured depths by 0.30 eV on average (14% of the gap, against a mark of 10%), mostly by being shallower, and ordered 87% of clearly different pairs rightly. Its charge transition levels missed 12 by 0.29 eV (15%), the screened hybrid's by 0.27 (14%), and both ordered only 55% rightly. HSE06 had the measured type of doping in 24 of 26 cases, and the site, shape or spin in 10 of 14, some of them measured on thicker crystals, and two hosts' ionisation energies missed by 3% on average. Before doubtful measurements were set aside those were 25 of 29, 10 of 15 and, for three hosts, 6%. No formation energy was checked against a measurement. In r²SCAN+rVV10, and mostly in Mo and W dichalcogenides, a cell about twice as large moved formation energies and levels by 0.02 eV on average (under 1% of the mean energy or gap), though a shallow carrier's can move by 0.2. In that functional VASP repeated 49 formation energies to 0.02 eV on average (0.7% of their mean size), and 99 levels to under 0.01 eV (0.3% of the gap). In 59 cases from across this kind, a search with three times the starts found an HSE06 state that was over 0.1 eV lower (4% of a typical gap) at 10 of 195 charges, by up to 0.85 eV, though at none in a Mo or W dichalcogenide.", "definitions": "A defect counts as named while its guests stay near their sites and no other atom leaves its own by most of a bond. Other defects of the same atoms, such as swaps, weren't searched in full. Charge transition levels are thermodynamic, between the lowest shapes and spins found at each charge, and include the weakly screened energy of charging a sheet in vacuum. Of the band gaps, only the screened hybrid's and G₀W₀'s have that energy too, so a level just beyond another method's edge (a negative depth) can be inside a free sheet's gap. The screened hybrid's depths can be a few tenths of an eV too large, as its gap is mostly wider than G₀W₀'s and lacks spin–orbit coupling. A substrate or a dielectric would narrow the gap, and make donors and acceptors shallower. A carrier spreads over the cell if its mean weight on the outer half of the atoms is over 60% of that on all. A charge that is only such a carrier isn't counted, and a method that doesn't hold a charge has no value for its levels. A defect that is positive at mid-gap acts as a donor, and one that is negative as an acceptor, while a neutral one may still be a deep trap. There two charges are given where a level lies within 0.1 eV, and a neutral defect's spread carrier counts as given up. The screening length is 2π times the in-plane polarisability. One-electron levels are Kohn–Sham eigenvalues above that method's valence band, aligned by the far atoms with no charge correction. They're among the ten bands on either side of the last filled one, less those that spread over the cell. Without spin or spin–orbit coupling each holds two electrons. HSE06's solid reservoirs have r²SCAN+rVV10's cells, which are scaled to its own minimum unless they hold layers, chains or molecules. In a limit that is rich in one of the host's elements, the monolayer sets the other's, and no further compound is considered. A method in which the monolayer is unstable against its elements has no such limits. Heights count from the bent sheet, and nearest atoms are in Å from the defect's middle, with z along the normal. Moments are Hirshfeld's. A small v is a vacancy.", "notes": ["In r²SCAN+rVV10 the level to the charge +2 lies well inside the valence band, and isn't listed.", "In r²SCAN+rVV10 the level to the charge +1 lies well inside the valence band, and isn't listed.", "At the charge -1, r²SCAN+rVV10 didn't hold a further electron at the defect.", "At the charge -2, r²SCAN+rVV10 didn't hold a further electron at the defect."], "host_values": {"lattice_constants_Å": {"HSE06": [3.213], "r²SCAN+rVV10": [3.236], "rev-vdW-DF2": [3.233]}, "bonds_in_HSE06_Å": {"Mo–S": [2.4]}, "band_gap_eV": {"HSE06": 1.75, "screened hybrid": 2.24, "r²SCAN+rVV10": 1.29, "rev-vdW-DF2": 1.31, "r²SCAN+rVV10 with spin–orbit coupling": 1.29}, "valence_band_from_the_vacuum_eV": {"HSE06": -6.28, "screened hybrid": -6.51, "r²SCAN+rVV10": -6.02, "rev-vdW-DF2": -6.06, "r²SCAN+rVV10 with spin–orbit coupling": -6.01}, "static_screening_length_in_r²SCAN+rVV10_Å": 43.9, "formation_energy_eV_per_formula_unit": {"HSE06": -2.88, "r²SCAN+rVV10": -2.74, "rev-vdW-DF2": -2.64}}, "formation_energy_when_neutral_eV": {"from α-S": {"HSE06": 1.12, "r²SCAN+rVV10": 1.01, "rev-vdW-DF2": 1.01}, "Mo-rich": {"HSE06": 2.56, "r²SCAN+rVV10": 2.38, "rev-vdW-DF2": 2.33}, "S-rich": {"HSE06": 1.12, "r²SCAN+rVV10": 1.01, "rev-vdW-DF2": 1.01}}, "energy_released_as_the_free_neutral_atom_joins_the_sheet_eV": {"HSE06": 1.71, "r²SCAN+rVV10": 2.06, "rev-vdW-DF2": 2.14}, "charge_with_the_Fermi_level_at_mid_gap": {"HSE06": "0", "screened hybrid": "0", "r²SCAN+rVV10": "0", "rev-vdW-DF2": "0"}, "charges_stable_within_the_gap": {"HSE06": [0], "screened hybrid": [0]}, "charge_transition_levels": [], "agreement_of_the_methods": "HSE06, r²SCAN+rVV10 and rev-vdW-DF2 agree on the sign of the formation energy from the elements, and span 0.11 eV, or 10% of the largest. HSE06, screened hybrid, r²SCAN+rVV10 and rev-vdW-DF2 agree on its charge at mid-gap.", "states": [{"charge": 0, "method": "HSE06", "net_spin_μB": 0, "structure": "One S lies 1.88 Å beyond the sheet's outer plane of atoms, in line with a site of S along the normal, with 1 S at 1.93 Å.", "Bader_charges_e": ["S -0.14"], "one_electron_levels_in_the_gap_eV": {"HSE06": [], "r²SCAN+rVV10 with spin–orbit coupling": []}, "nearest_atoms": ["S 0.00 0.00 3.40", "S 0.00 0.00 1.47", "S 1.61 2.78 1.52", "S 3.22 0.01 1.52", "S -1.60 -2.79 1.52", "S -3.21 0.00 1.52", "S -1.61 2.78 1.52", "S 1.60 -2.79 1.52"]}], "lowest_neutral_shapes_of_the_search": [{"method": "r²SCAN+rVV10, roughly, in the small cell", "above_the_lowest_eV": 0.0, "net_spin_μB": 0, "structure": "One S lies 1.89 Å beyond the sheet's outer plane of atoms, in line with a site of S along the normal, with 1 S at 1.93 Å."}, {"method": "r²SCAN+rVV10, roughly, in the small cell", "above_the_lowest_eV": 1.55, "net_spin_μB": 0, "structure": "One S lies 0.95 Å beyond the sheet's outer plane of atoms, with 1 S at 1.98 Å and 1 Mo at 2.53 Å. Of the host's atoms, these have drawn apart: Mo–S from 2.42 to 3.36 Å."}], "run_times": ["r²SCAN+rVV10 single point in our DFT code (48 atoms): 21 s on 4 vCPUs (Intel Xeon).", "r²SCAN+rVV10 rough relaxations of the search, up to eight in turn, in our DFT code, 14 runs (49 atoms): 87 to 1,703 s each on 4 vCPUs (AMD EPYC, Intel Xeon).", "relaxations with a learned potential, and not DFT (49 atoms): 9 s on one shared H100.", "relaxations with the learned potential PET-MAD, and not DFT (49 atoms): 166 s on 16 vCPUs (AMD EPYC).", "r²SCAN+rVV10 single point in our DFT code, 3 runs (108 to 109 atoms): 34 to 196 s each on 16 vCPUs (AMD EPYC, Intel Xeon).", "r²SCAN+rVV10 relaxation in our DFT code, 13 runs (109 atoms): 31 to 270 s each on 16 vCPUs (AMD EPYC, AMD EPYC 9755, Intel Xeon).", "HSE06 single point in our DFT code (108 atoms): 9 s on one H200.", "HSE06 relaxation in our DFT code (109 atoms): 137 s on 16 vCPUs (Intel Xeon 6975P-C).", "HSE06 search for a lower electronic state in our DFT code (109 atoms): 38 s on one H100.", "r²SCAN+rVV10 search for a lower electronic state in our DFT code (109 atoms): 1,148 s on 16 vCPUs (Intel Xeon).", "screened hybrid single point in our DFT code (108 atoms): 485 s on 16 vCPUs (AMD EPYC).", "screened hybrid single point with a search for a lower electronic state in our DFT code (109 atoms): 37 s on one H100.", "rev-vdW-DF2 single point in our DFT code (108 atoms): 69 s on 16 vCPUs (Intel Xeon).", "rev-vdW-DF2 relaxation with a search for a lower electronic state in our DFT code (109 atoms): 46 s on 16 vCPUs (AMD EPYC).", "r²SCAN+rVV10 spin–orbit single point in our DFT code (108 atoms): 188 s on 32 vCPUs (Intel Xeon).", "r²SCAN+rVV10 spin–orbit single point with a search for a lower electronic state in our DFT code (109 atoms): 22 s on one H100."]}